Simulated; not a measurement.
{"material": "amorphous SiO₂/largely crystalline HfO₂ with an oxide layer of 75% Ba and 25% B", "family": "dipole layers between amorphous silica and largely crystalline hafnia", "design": {"dopant": "B", "codopant": "Ba", "share": 75}, "added_cations_1e14_per_cm2": {"B": 1.81, "Ba": 5.44}, "method": "Learned potentials made this structure. NEP89 quenched the two films, and PET-MAD relaxed them, and then, with every mass set to 25 u, melted the middle of the stack at 5000 K, held it at 3200 K for 4.5 ps, cooled it to 1400 K in 9 ps and then to 100 K, and relaxed it. r²SCAN at 500 eV (PAW, Γ point, dipole correction) then relaxed it for up to 12 steps, towards 0.12 eV/Å. Atoms tagged 0 stayed where the potentials put them, and those tagged 2 moved as one body. The undoped stacks' and crystalline oxides' values were calculated beforehand in the DFT code, with the same PAW files. A threshold shift is the vacuum step of a blank, which is the same stack with a layer of HfO₂, less this stack's.", "check_against_measurements": "This method missed its check: for six elements, differences between mean shifts were 0.32 V off, where 0.25 was allowed and predicting no change gives 0.44. That supports a large change's direction, and not its size. The other quantities are unchecked. No measured shift was compared for B. No measured shift was compared for Ba.", "limits": "There is no silicon channel, gate metal or fixed charge, and the layer was put at the interface by hand. The potentials have no explicit long-range electrostatics. PET-MAD's energies favour large dipoles more than r²SCAN's do, so it probably exaggerates differences between layers. The slab's free faces can set its gap. The melt's height is fixed by an assumed volume for each oxide, which the added thickness mostly repeats.", "note": "This is one small glass. Its step scatters from glass to glass by 0.6 to 1.2 V, depending on the layer, so only the mean of many is a prediction. A state's shares are as the DFT code divides it among the atoms, and another division would give other shares.", "zero_of_the_shifts": "The blank only adds HfO₂ to HfO₂, which should shift nothing, yet its vacuum step lies 0.26 ± 0.05 V from that of the stack with no layer, for an unknown cause. So the zero of these shifts is unsure by about that much, and those from the blank were mostly more negative than the measured ones.", "threshold_shift_of_all_cells_V": {"mean": -1.201, "standard_error": 0.093, "cells": 127, "mean_from_the_stack_with_no_layer": -0.94}, "r2SCAN": {"vacuum_step_hafnia_less_silica_eV": -1.266, "slab_gap_eV": 4.292, "highest_filled_state_shares": {"Si": 0.04, "O": 0.95, "Hf": 0.0, "Ba": 0.01, "B": 0.0}, "lowest_empty_state_shares": {"Si": 0.0, "O": 0.39, "Hf": 0.48, "Ba": 0.13, "B": 0.0}, "threshold_shift_V": -0.35, "largest_force_left_eV_per_angstrom": 0.759, "dopants": {"B": {"effective_coordination_number": 2.9, "oxygen_bond_angstrom": 1.372, "share_of_its_oxygens_on_Si": 0.33, "share_of_its_oxygens_on_Hf": 0.33}, "Ba": {"effective_coordination_number": 5.51, "oxygen_bond_angstrom": 2.692, "share_of_its_oxygens_on_Si": 0.56, "share_of_its_oxygens_on_Hf": 0.44}}, "Si_O_Si_bridges": 43, "oxygens_on_one_Si": 10, "O_O_bonds": 0}, "structure_from_the_learned_potentials": {"cell_angstrom": [10.5, 10.5, 29.0], "elements": "Si O Si O O O O O O Si O O O O Si Si O Si O Si O O O O Si O Si Si O O Si O O Si Si Si O O O Si O Si O O O Si Si Si Si O O O O O O O O O O O Si Si O O Si O O Si O O O O Hf O O O O O O O O O O O Hf Hf Hf O Hf O O O O O Hf Hf O O Hf O Hf O O O Hf O O O O Hf Hf O O Hf O O O O Hf Hf O O Hf Hf O O Hf O O Hf O O O Hf Hf O O O Hf O Hf O Hf O O O Ba Ba B Ba O O O O Ba B O O Ba Ba O", "tags": "11101010110010101110000110000110000010011010110111100110111000100001110011112122211211121222111221212222121122212221211121121112211112211221222211111111111111111", "positions_angstrom": [[6.052, 1.985, 13.695], [1.745, 2.658, 10.24], [2.013, 8.168, 13.262], [9.895, 1.526, 6.01], [8.746, 4.614, 12.458], [2.95, 8.216, 5.288], [2.657, 6.997, 14.217], [3.954, 6.67, 8.713], [10.467, 0.791, 10.126], [9.027, 0.705, 10.893], [7.539, 0.433, 5.242], [5.524, 9.154, 5.213], [0.604, 8.557, 13.872], [8.316, 4.594, 7.654], [7.839, 10.013, 13.422], [4.426, 3.384, 8.536], [3.182, 1.122, 11.629], [7.157, 4.77, 8.79], [1.636, 7.503, 11.754], [0.412, 2.685, 6.553], [1.203, 8.597, 7.199], [1.874, 0.763, 8.177], [1.94, 2.366, 6.137], [6.805, 6.292, 9.129], [6.76, 7.528, 10.169], [10.326, 4.081, 5.988], [7.068, 9.426, 5.683], [8.041, 10.284, 8.283], [0.317, 2.795, 8.182], [4.831, 0.859, 13.568], [3.277, 0.522, 13.13], [9.375, 7.399, 7.233], [2.1, 6.208, 6.782], [9.219, 7.242, 5.616], [4.06, 9.236, 5.942], [2.875, 1.327, 6.987], [9.023, 10.27, 12.252], [3.12, 4.274, 8.207], [8.546, 5.795, 5.291], [7.868, 3.53, 11.674], [7.333, 0.986, 13.876], [1.636, 7.568, 6.009], [6.724, 9.084, 12.684], [5.764, 4.244, 8.182], [7.503, 3.992, 10.16], [3.116, 2.681, 11.132], [8.265, 1.59, 6.118], [4.203, 8.24, 8.934], [1.659, 7.678, 10.139], [4.366, 2.999, 10.115], [7.891, 0.177, 9.866], [0.289, 7.352, 5.083], [3.415, 0.221, 5.944], [8.202, 8.138, 10.204], [2.872, 8.678, 9.766], [9.588, 9.929, 7.947], [8.816, 2.197, 11.503], [6.473, 3.009, 12.45], [5.545, 8.529, 9.744], [7.849, 1.303, 7.697], [10.303, 8.498, 7.997], [2.657, 5.803, 8.257], [1.646, 6.175, 9.476], [7.112, 9.356, 7.315], [8.732, 4.411, 6.11], [4.313, 8.902, 7.494], [8.168, 8.371, 5.082], [0.962, 1.699, 9.201], [3.085, 9.385, 13.066], [0.242, 8.239, 9.572], [4.19, 2.051, 7.633], [7.878, 3.098, 5.617], [7.869, 9.876, 18.651], [6.453, 0.794, 18.128], [9.487, 8.603, 18.162], [7.83, 8.516, 20.181], [0.797, 4.26, 23.917], [5.667, 3.492, 18.546], [4.299, 4.26, 23.917], [0.798, 9.509, 23.918], [9.55, 1.85, 21.908], [2.168, 0.76, 18.07], [8.102, 4.267, 16.586], [7.799, 9.508, 23.917], [7.708, 4.653, 18.566], [2.23, 6.778, 16.238], [6.1, 7.453, 19.678], [4.3, 9.508, 23.918], [0.765, 9.8, 18.451], [6.05, 9.826, 22.098], [6.047, 1.853, 21.908], [9.55, 9.825, 22.097], [6.174, 5.985, 18.19], [9.608, 0.593, 18.202], [2.704, 7.412, 19.923], [2.548, 8.358, 23.488], [4.296, 7.068, 23.855], [3.948, 5.666, 16.371], [9.55, 3.109, 23.49], [0.754, 5.928, 20.236], [4.299, 5.693, 22.387], [7.801, 4.259, 23.918], [7.801, 7.067, 23.858], [4.3, 1.819, 23.865], [0.796, 4.774, 18.492], [2.549, 4.578, 22.099], [4.278, 1.243, 20.126], [9.757, 3.324, 17.926], [9.55, 4.573, 22.095], [6.049, 3.108, 23.491], [9.55, 8.358, 23.489], [0.742, 3.214, 19.909], [0.799, 7.067, 23.862], [4.3, 0.446, 22.392], [2.543, 7.104, 21.904], [6.578, 8.532, 17.969], [0.8, 1.818, 23.864], [0.944, 8.461, 19.899], [4.292, 4.995, 18.236], [9.533, 7.283, 19.807], [2.551, 1.856, 21.91], [7.768, 5.976, 20.242], [9.62, 2.012, 19.707], [2.549, 3.11, 23.492], [1.655, 8.614, 17.017], [4.317, 8.461, 19.714], [2.404, 1.935, 19.686], [6.05, 4.576, 22.1], [6.05, 7.101, 21.906], [6.164, 1.915, 19.728], [2.465, 6.239, 18.322], [0.91, 5.385, 16.46], [7.866, 0.68, 20.279], [7.8, 0.443, 22.39], [0.799, 5.695, 22.388], [2.956, 3.706, 12.34], [2.23, 1.142, 14.188], [7.799, 1.817, 23.86], [0.801, 0.446, 22.391], [2.804, 3.578, 18.461], [7.801, 5.692, 22.388], [9.552, 7.101, 21.906], [6.049, 8.358, 23.488], [2.55, 9.83, 22.101], [6.332, 7.132, 14.042], [7.905, 3.156, 19.867], [0.115, 0.112, 15.278], [9.381, 7.27, 12.125], [6.402, 7.74, 12.862], [4.716, 5.104, 13.746], [9.774, 2.772, 15.559], [9.456, 5.849, 18.385], [6.318, 6.964, 11.691], [0.772, 0.649, 20.24], [0.489, 3.447, 13.409], [9.208, 3.422, 16.569], [4.297, 5.879, 20.162], [5.582, 2.878, 14.924], [4.403, 1.228, 16.514], [7.825, 7.163, 16.1], [8.482, 9.256, 14.664]]}, "structure_after_r2SCAN": {"cell_angstrom": [10.5, 10.5, 29.0], "elements": "Si O Si O O O O O O Si O O O O Si Si O Si O Si O O O O Si O Si Si O O Si O O Si Si Si O O O Si O Si O O O Si Si Si Si O O O O O O O O O O O Si Si O O Si O O Si O O O O Hf O O O O O O O O O O O Hf Hf Hf O Hf O O O O O Hf Hf O O Hf O Hf O O O Hf O O O O Hf Hf O O Hf O O O O Hf Hf O O Hf Hf O O Hf O O Hf O O O Hf Hf O O O Hf O Hf O Hf O O O Ba Ba B Ba O O O O Ba B O O Ba Ba O", "tags": "11101010110010101110000110000110000010011010110111100110111000100001110011112122211211121222111221212222121122212221211121121112211112211221222211111111111111111", "positions_angstrom": [[6.299, 1.811, 13.585], [1.801, 2.674, 10.222], [2.428, 7.96, 13.123], [9.895, 1.526, 6.01], [8.898, 4.737, 12.339], [2.95, 8.216, 5.288], [3.162, 6.625, 13.685], [3.954, 6.67, 8.713], [10.57, 0.742, 10.049], [9.14, 0.768, 10.794], [7.539, 0.433, 5.242], [5.524, 9.154, 5.213], [1.369, 8.217, 14.342], [8.316, 4.594, 7.654], [8.114, 9.952, 13.286], [4.426, 3.384, 8.536], [3.186, 1.011, 11.532], [7.154, 4.79, 8.766], [1.568, 7.545, 11.731], [0.412, 2.685, 6.553], [1.203, 8.597, 7.199], [1.874, 0.763, 8.177], [1.94, 2.366, 6.137], [6.788, 6.328, 9.008], [6.777, 7.567, 10.029], [10.326, 4.081, 5.988], [7.068, 9.426, 5.683], [8.041, 10.284, 8.283], [0.317, 2.795, 8.182], [5.252, 0.645, 13.053], [3.655, 0.296, 12.92], [9.375, 7.399, 7.233], [2.1, 6.208, 6.782], [9.219, 7.242, 5.616], [4.06, 9.236, 5.942], [2.875, 1.327, 6.987], [9.255, 10.304, 12.121], [3.12, 4.274, 8.207], [8.546, 5.795, 5.291], [8.067, 3.573, 11.613], [7.616, 0.866, 13.886], [1.636, 7.568, 6.009], [7.004, 9.043, 12.538], [5.764, 4.244, 8.182], [7.53, 4.075, 10.16], [3.17, 2.59, 11.11], [8.265, 1.59, 6.118], [4.194, 8.241, 8.925], [1.658, 7.684, 10.107], [4.412, 2.965, 10.104], [7.928, 0.244, 9.862], [0.289, 7.352, 5.083], [3.415, 0.221, 5.944], [8.201, 8.223, 9.949], [2.862, 8.682, 9.75], [9.588, 9.929, 7.947], [9.015, 2.276, 11.35], [6.772, 2.946, 12.458], [5.521, 8.557, 9.747], [7.849, 1.303, 7.697], [10.303, 8.498, 7.997], [2.657, 5.803, 8.257], [1.654, 6.168, 9.487], [7.112, 9.356, 7.315], [8.732, 4.411, 6.11], [4.313, 8.902, 7.494], [8.168, 8.371, 5.082], [1.012, 1.726, 9.184], [3.462, 9.153, 12.755], [0.235, 8.222, 9.566], [4.19, 2.051, 7.633], [7.878, 3.098, 5.617], [8.238, 9.856, 18.032], [6.89, 0.819, 17.539], [9.907, 8.578, 17.574], [8.178, 8.482, 19.543], [1.157, 4.255, 23.314], [6.08, 3.537, 18.108], [4.658, 4.256, 23.314], [1.158, 9.504, 23.315], [9.91, 1.846, 21.305], [2.463, 0.752, 17.51], [8.356, 4.261, 16.028], [8.158, 9.503, 23.314], [8.016, 4.602, 18.071], [2.544, 6.797, 15.744], [6.406, 7.454, 19.082], [4.66, 9.504, 23.314], [1.121, 9.776, 18.018], [6.409, 9.821, 21.495], [6.407, 1.848, 21.305], [9.91, 9.821, 21.494], [6.53, 5.99, 17.624], [9.979, 0.58, 17.592], [2.996, 7.438, 19.245], [2.908, 8.354, 22.885], [4.655, 7.064, 23.252], [4.286, 5.711, 15.895], [9.909, 3.104, 22.887], [1.093, 5.901, 19.65], [4.659, 5.689, 21.784], [8.161, 4.254, 23.315], [8.161, 7.062, 23.255], [4.66, 1.814, 23.262], [1.132, 4.728, 17.95], [2.908, 4.573, 21.496], [4.642, 1.184, 19.503], [9.976, 3.305, 17.392], [9.91, 4.568, 21.492], [6.409, 3.104, 22.888], [9.91, 8.353, 22.886], [1.074, 3.178, 19.314], [1.159, 7.062, 23.259], [4.66, 0.442, 21.789], [2.903, 7.1, 21.301], [6.868, 8.579, 17.37], [1.16, 1.813, 23.26], [1.212, 8.458, 19.506], [4.637, 4.955, 17.699], [9.884, 7.259, 19.231], [2.91, 1.851, 21.307], [8.127, 5.947, 19.665], [9.946, 1.982, 19.122], [2.909, 3.106, 22.889], [2.424, 8.47, 17.056], [4.646, 8.472, 19.138], [2.773, 1.926, 19.094], [6.41, 4.571, 21.497], [6.41, 7.097, 21.303], [6.531, 1.886, 19.144], [2.755, 6.078, 17.781], [1.243, 5.336, 15.855], [8.241, 0.63, 19.68], [8.16, 0.439, 21.787], [1.158, 5.691, 21.785], [3.102, 3.582, 12.349], [2.861, 0.721, 14.253], [8.159, 1.812, 23.257], [1.16, 0.441, 21.788], [3.172, 3.533, 17.93], [8.161, 5.688, 21.785], [9.912, 7.096, 21.303], [6.409, 8.354, 22.885], [2.91, 9.825, 21.498], [6.482, 7.152, 13.916], [8.264, 3.12, 19.381], [0.397, 0.364, 14.844], [9.381, 7.344, 11.876], [6.566, 7.732, 12.736], [5.152, 4.883, 13.54], [10.072, 2.822, 15.032], [9.811, 5.825, 17.808], [6.463, 6.964, 11.559], [1.12, 0.633, 19.665], [0.863, 4.222, 13.404], [9.449, 3.424, 16.046], [4.642, 5.921, 19.558], [5.651, 2.524, 14.83], [4.682, 0.36, 16.188], [8.263, 7.032, 15.702], [8.925, 9.117, 14.366]]}, "run_times": ["melt and quench of 2 cells with the learned potential PET-MAD, 64 runs (161 atoms): 2,412 to 5,776 s each on 4 vCPUs (AMD EPYC, Intel Xeon).", "r²SCAN relaxation, 127 runs (161 atoms): 145 to 1,361 s each on 16 vCPUs (AMD EPYC, Intel Xeon).", "HSE06 single point, 4 runs (161 atoms): 415 to 1,049 s each on 16 vCPUs (AMD EPYC, Intel Xeon)."]}